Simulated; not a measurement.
{"formula": "Pr6RhBr10", "space_group": "P-1", "property": "relaxed structure and formation energy", "method": {"name": "r²SCAN+rVV10", "program": "our DFT code"}, "notes": ["A learned potential took the relaxation's first steps, and DFT finished it. No distortion of lower symmetry was looked for, except any that an order of spins or orbitals brings, so the crystal may be unstable against one.", "A label such as Pr1 counts that element's sites, in the structure's order.", "The formation energy is relative to double hcp Pr, fcc Rh and solid Br₂.", "Our list of phases has no other structure of this formula, so none was compared.", "Pr is calculated as trivalent, with its 4f electrons held in the core, so their moment and levels are left out. Its PAW file is pslibrary's, regenerated with an added f projector that was set by agreement with VASP.", "Its gap is called direct or indirect in the zone of the magnetic cell, which is twice as large as the crystal's primitive cell and folds its bands.", "r²SCAN+rVV10 can choose the wrong magnetic order, or give one to a crystal that really has none."], "caution": "Some of these results are doubtful; see the notes after them.", "values": {"formation_energy_eV_per_atom": -1.836, "energy_above_hull_meV_per_atom": 20, "band_gap_eV": 0.18, "gap_is_direct": false, "least_direct_gap_eV": 0.27, "density_g_per_cm3": 4.98, "volume_Å3_per_atom": 34.25, "magnetic_order_without_4f_moments": "antiferromagnetic", "kind_of_order_is_decided_in_this_method": true, "net_moment_without_4f_moments_μB_per_formula_unit": 0.0, "dimensions_of_bonding": 3, "is_polar": false, "nearest_neighbours_Å": {"Pr–Rh": 2.74, "Pr–Br": 2.91}, "neighbours": {"Pr1, Pr2 and Pr3": "1 Rh at 2.74 to 2.86 Å and 5 Br at 2.91 to 3.14 Å", "Rh": "6 Pr (2 at 2.74, 2 at 2.84 and 2 at 2.86 Å) [octahedron]", "Br1, Br2 and Br3": "3 Pr at 2.98 to 3.14 Å", "Br4": "2 Pr at 2.91 and 2.94 Å (83° apart)", "Br5": "4 Pr at 3.08 to 3.13 Å"}, "shortest_distances_of_other_pairs_Å": {"Pr–Pr": 3.87}, "lowest_mixture_of_other_formulas": [{"formula": "Pr2Br5", "space_group": "P2_1/m", "share_of_atoms": 0.515, "formation_energy_eV_per_atom": -2.112, "structure_is_from": "the Materials Project"}, {"formula": "Pr3RhBr3", "space_group": "I4_132", "share_of_atoms": 0.412, "formation_energy_eV_per_atom": -1.549, "structure_is_from": "the Materials Project"}, {"formula": "Pr2Br3", "space_group": "C2/m", "share_of_atoms": 0.073, "formation_energy_eV_per_atom": -1.79, "structure_is_by_analogy": true}], "energy_above_that_mixture_meV_per_atom": 20}, "structure": {"cell": {"a": 7.589, "b": 9.466, "c": 9.382, "alpha": 110.26, "beta": 107.5, "gamma": 97.42}, "sites": [["Pr", "2i", 0.0194, 0.9008, 0.6952], ["Pr", "2i", 0.1288, 0.7445, 0.0445], ["Pr", "2i", 0.3838, 0.1946, 0.1538], ["Rh", "1a", 0, 0, 0], ["Br", "2i", 0.0953, 0.8261, 0.3711], ["Br", "2i", 0.1828, 0.631, 0.7232], ["Br", "2i", 0.2702, 0.4587, 0.0785], ["Br", "2i", 0.3826, 0.2823, 0.4826], ["Br", "2i", 0.4449, 0.0823, 0.8213]], "relaxed_in": "r²SCAN+rVV10", "before_relaxation": {"source": "a guess, made by putting other elements into another crystal's structure, and relaxing or resizing it with learned potentials", "space_group": "P-1", "cell": {"a": 7.697, "b": 9.562, "c": 9.571, "alpha": 109.69, "beta": 106.58, "gamma": 97.42}, "sites": [["Pr", "2i", 0.0238, 0.8951, 0.6956], ["Pr", "2i", 0.131, 0.7575, 0.0518], ["Pr", "2i", 0.3652, 0.1916, 0.1429], ["Rh", "1a", 0, 0, 0], ["Br", "2i", 0.0927, 0.8393, 0.3708], ["Br", "2i", 0.2044, 0.6465, 0.7444], ["Br", "2i", 0.2474, 0.4571, 0.0823], ["Br", "2i", 0.3606, 0.2884, 0.4626], ["Br", "2i", 0.4503, 0.0745, 0.8266]]}}, "notes_on_the_results": {"notes": ["The hull is built from a list of measured and predicted phases of these elements, in the same method. Most of those were relaxed by a learned potential and then loosely by DFT, which in a few left the potential's cell as it was. Unlike the crystal, the competing phases and elements weren't searched for opposed orders of spins that no one atom holds, which could lower some of them.", "Through its 5 Br, Pr1 shares edges with 2 Pr, and corners with 6 Pr (Pr–Br–Pr 81 to 178°). Through its 5 Br, Pr2 shares edges with 2 Pr, and corners with 7 Pr (Pr–Br–Pr 81 to 178°). Through its 5 Br, Pr3 shares edges with 3 Pr, and corners with 5 Pr (Pr–Br–Pr 81 to 171°). That count leaves out Rh.", "Formation energies here have false steps from one lanthanide to the next. The energy above the hull mostly cancels these steps. These calculations overstate the lanthanides' contraction. In our r²SCAN tests against measured cells, insulators' volumes were typically 2% too large with Pr or Nd and 1 to 2% too small with Dy to Tm, against 0.5% too large with Y, La or Lu.", "Each spin is spread over several atoms or lies between them. The spin density's absolute value adds up to 1.28 μB per formula unit, and the moments within atomic spheres, without their signs, to 0.41. The state that counts as parallel spins has a net moment of 1.00 μB per formula unit.", "In r²SCAN+rVV10, a gap as narrow as this crystal's is often half the real one, or less."], "on_the_method": {"known_error": "On compounds with a large volume per atom in our tests, it missed measured formation enthalpies by 0.06 eV per atom and volumes by 1.7% on average. Its competing phases and elements may have used any of our builds. Put on one zero, their energies agreed within 0.13 meV per atom in nine of ten, but about one magnetic run in fifty ended in another state."}}, "run_times": {"relaxation_and_ground_state": ["The learned potential PET-OMat, first guess at the structure, which DFT may not use (17 atoms): 7 s on 4 vCPUs (AMD EPYC).", "Our DFT code, r²SCAN+rVV10 single point, 19 runs: from 4 s (17 atoms, 36 k-points, light settings) to 79 s (34 atoms, 24 k-points, spin-polarised, light settings) on 16 vCPUs, summing to 10 min.", "Our DFT code, r²SCAN+rVV10 relaxation, 5 runs (17 atoms): from 14 s (36 k-points, 5 steps) to 7.3 min (80 k-points, spin-polarised, 9 steps) on 16 vCPUs, summing to 12 min.", "Our DFT code, r²SCAN+rVV10 single point, 38 runs (spin-polarised): from 7 s (17 atoms, 12 k-points, light settings) to 9.9 min (34 atoms, 105 k-points) on 16 vCPUs (Intel Xeon), summing to 39 min.", "Our DFT code, r²SCAN+rVV10 single point with band energies, 3 runs (34 atoms, 48 k-points, spin-polarised): from 1.9 min (bands at 30 k-points) to 3.1 min (bands at 107 k-points) on 16 vCPUs (Intel Xeon), summing to 7.5 min.", "Together these used 19 vCPU-hours."]}}